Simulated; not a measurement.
{"formula": "VNi2Al3", "space_group": "P4/mmm", "property": "magnetic ground state among collinear orders", "method": {"name": "r²SCAN", "program": "dft", "known_error": "On metals of V to Ni other than oxides and halides in our tests, it told rightly whether a magnet has a net moment or is an antiferromagnet in 82 of 96, made strong magnets' net moments 14% too large on average, and gave moments to 13 of 22 that have no magnetic order. Its competing phases and elements may have used any of our builds. Put on one zero, their energies agreed within 0.13 meV per atom in nine of ten, but about one magnetic run in fifty ended in another state."}, "notes": ["The moments are spins alone, and a site's is that within a sphere whose radius is about 0.4 of its atom's shortest bond.", "Plain r²SCAN's moments in the antiferromagnetic metals that we tested were about right where the measured ones are large, but 1 to 2 μB too high where those are about 2 μB or less. Plain r²SCAN also gives moments, small or large, to many metals that have no magnetic order."], "caution": "Some of these results are doubtful; see the notes after them.", "structure": {"cell": {"a": 2.797, "c": 9.739}, "sites": [["V", "1a", 0, 0, 0], ["Ni", "2g", 0, 0, 0.3482], ["Al", "1d", 0.5, 0.5, 0.5], ["Al", "2h", 0.5, 0.5, 0.1973]], "relaxed_in": "r²SCAN", "starting_structure": "a calculated one from the Alexandria database"}, "values": {"magnetic_order": "antiferromagnetic", "kind_of_order_is_decided_in_this_method": true, "net_moment_μB_per_formula_unit": 0.0, "site_moments_μB": {"V": [1.48, -1.48], "Ni": [0.12, -0.12]}, "list_of_orders": [{"order": "the ground state's order (spins opposed in all of the V–V pairs at 2.78 Å)", "energy_meV_per_magnetic_atom": -29}, {"order": "no moments", "energy_meV_per_magnetic_atom": 0}]}, "ground_state": {"method": "r²SCAN", "program": "dft", "energy_above_hull_meV_per_atom": 22}, "notes_on_the_results": {"notes": ["By their coarse meshes of k-points, the list's energies can be several meV off.", "Spins are opposed in all of the V–V pairs at 2.80 Å and in none at 3.96 Å. The spins form alternating (110) layers, 2.0 Å apart. Only some starts reach its moments, and DFT often gives such a metal moments that the real one lacks, so this one's may not be real.", "This is the lowest state found from nine collinear starts. The list's distances and energies, per V, are from rougher runs with fewer k-points, on the structure relaxed from parallel spins. With the two compared states relaxed and with the full k-points, this state lies 40 meV per V below the state without moments."]}}